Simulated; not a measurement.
{"formula": "CuNi2SbO6", "space_group": "P1", "property": "Mössbauer parameters", "of": {"nucleus": "121Sb"}, "method": {"name": "r²SCAN", "program": "dft", "known_error": "In our tests its isomer shifts missed 16 measured ones by 0.5 mm/s on average, and its quadrupole couplings missed 83 measured ones of various elements, three of them Sb's, by 10% in the median."}, "notes": ["The parameters are for atoms at rest. Velocities are for the γ ray of 37.13 keV. They are calculated without the U, on the structure and in the magnetic order that r²SCAN+U gave. The coupling is eQVzz, for the ground level's tabulated quadrupole moment Q of −543 mb (Stone, IAEA, INDC(NDS)-0833, 2021).", "The hyperfine field rests on the calculated magnetic order, leaves out its orbital and dipolar parts, and isn't given as a value. At Sb in Pd₂MnSb it was 15% too large (Phys. Rev. C 13, OSTI 7362589).", "The isomer shift is against InSb, from the density at the nucleus by a straight line that is fitted to the measured shifts of 16 sites. In our tests that line put InSb itself at +0.47 mm/s, and not at zero. How well it ranks similar crystals hasn't been tested.", "Spin–orbit coupling is left out, which can move the gradients at and beside Sb. In our tests it moved some heavy elements' by next to nothing, and Bi's in Bi₂Se₃ by over half.", "The gradients are those of the magnetic state, whose order, uneven filling of the orbitals or slight distortion can give a site a gradient or an asymmetry that the structure's symmetry forbids.", "The remaining notes are on the crystal's structure and ground state.", "In our tests on ten oxides and oxychlorides of divalent Cu, the gap in r²SCAN with a U missed measured ones by 0.4 eV on average, and was from 1.0 too narrow to 0.4 too wide.", "r²SCAN+U can choose the wrong magnetic order, or give one to a crystal that really has none.", "Where Cu is beyond divalent, the gap and the moments can be false: r²SCAN with a U gave both to LaCuO₃, whose films are paramagnetic metals (Wang et al., arXiv:2504.07369, 2025)."], "caution": "The crystal's structure or ground state is in some doubt; see the notes after the results.", "values": {"sites": {"Sb": {"isomer_shift_mm_per_s": 6.85, "quadrupole_coupling_mm_per_s": 1.54, "Vzz_1e21_V_per_m2": -3.51, "asymmetry": 0.65, "Vzz_axis": "at 14° to its shortest bond (to O)", "contact_hyperfine_field_T": null}}}, "structure": {"cell": {"a": 4.976, "b": 5.105, "c": 5.316, "alpha": 63.09, "beta": 89.31, "gamma": 62.56}, "sites": [["Cu", "1a", 0, 0, 0], ["Ni", "1a", 0.2027, 0.5826, 0.6089], ["Ni", "1a", 0.7099, 0.5811, 0.1101], ["Sb", "1a", 0.5054, 0.9857, 0.5131], ["O", "1a", 0.1154, 0.0848, 0.3098], ["O", "1a", 0.3024, 0.0979, 0.8062], ["O", "1a", 0.4542, 0.4391, 0.3394], ["O", "1a", 0.582, 0.5157, 0.8107], ["O", "1a", 0.8036, 0.7782, 0.314], ["O", "1a", 0.9048, 0.7785, 0.8183]], "relaxed_in": "r²SCAN+U (U = 3 eV on Cu and 2.4 eV on Ni)", "starting_structure": "a calculated one from the Alexandria database"}, "ground_state": {"method": "r²SCAN+U", "program": "dft", "energy_above_hull_meV_per_atom": 74, "magnetic_order": "antiferromagnetic"}, "notes_on_the_results": {"notes": ["At Sb the calculation gives a contact hyperfine field of size 5.1 T.", "By Löwdin's projections, Sb's valence shell holds 1.04 s and 1.79 p electrons, of which the p orbital along the axis of Vzz holds 0.60 electrons, and the two across it 0.60 each on average. These counts move charge from anions to cations, so they compare only between sites with like neighbours, and to about 0.03 electron. In our tests an imbalance of under 0.2 electron followed the gradient poorly. In a few test crystals an s electron was worth about −19 mm/s of shift, and a p electron +1.", "The remaining notes are on the crystal's structure and ground state.", "The electrons with a U may settle in several states, and this is the lowest that a search found in this cell."]}, "run_times": {"this_property": ["r²SCAN single point, 4 runs (20 atoms, spin-polarised): from 44 s (60 k-points) to 5.0 min (480 k-points) on 16 vCPUs (AMD EPYC), summing to 12 min.", "r²SCAN single point with electric field gradients, 2 runs (20 atoms, spin-polarised): 4.2 min (480 k-points) and 8.2 min (924 k-points) on 16 vCPUs (AMD EPYC).", "Together these used 6.5 vCPU-hours."]}}